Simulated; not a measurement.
{"formula": "La3Ir2PtZn3", "space_group": "P-62m", "property": "Bader charges", "method": {"name": "r²SCAN, with Bader's analysis of the density", "program": "our DFT code", "known_error": "In our tests on over 100 crystals, our DFT code's and VASP's mean charges of an element differed by 0.01 e in the median, and by about 0.3 e at most, in perchlorates, where our DFT code's match a calculation with all the electrons."}, "notes": ["A Bader charge is not an oxidation state: in a salt it's usually smaller, and in an alloy it also counts how the atoms share the space.", "Our own script averages the atoms' charges, and gives any maximum of the density on a bond between two like atoms of a non-metal or metalloid to those atoms.", "Electrons between the atoms, as in an electride, count as an atom's unless the density has a maximum there.", "The values leave out spin–orbit coupling."], "values": {"mean_charges_e": {"La": 1.44, "Ir": -1.6, "Pt": -1.42, "Zn": 0.1}, "mean_basin_volumes_Å3": {"La": 20.8, "Ir": 26.7, "Pt": 25.3, "Zn": 16.2}}, "structure": {"cell": {"a": 7.366, "c": 4.035}, "sites": [["La", "3f", 0.4201, 0, 0], ["Ir", "2d", "1/3", "2/3", 0.5], ["Pt", "1a", 0, 0, 0], ["Zn", "3g", 0.766, 0, 0.5]], "relaxed_in": "r²SCAN", "starting_structure": "a calculated one from the Open Quantum Materials Database"}, "ground_state": {"method": "r²SCAN", "program": "our DFT code", "energy_above_hull_meV_per_atom": 10, "magnetic_order": "none"}, "run_times": {"this_property": ["Our DFT code, r²SCAN single point with Bader charges (9 atoms, 588 k-points): 43 s on 4 vCPUs (AMD EPYC)."]}}